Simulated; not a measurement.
{"formula": "Y6SbTe2Se3", "space_group": "C2/m", "property": "orbital make-up of the electronic states", "method": {"name": "r²SCAN+rVV10, with Löwdin's projections of the states", "program": "our DFT code", "known_error": "In our tests on 61 crystals, our DFT code and VASP agreed within 0.05 eV on a centre and 1 point on a share nine times in ten, but another choice of orbitals often changes a share by 10 to 60% of itself, and typically moves a centre by 0.1 eV, or by 0.3 for an early metal's d and 0.7 for a metal's p."}, "notes": ["Our DFT code projects the states on free atoms' orbitals, made orthogonal by Löwdin's method, and our own script averages over energy, so counts and shares are approximate.", "A shell's centre is the mean energy of the middle 80% of its filled states, over all its element's atoms, and its marks are the means around their 10% and 90% points. Its count includes its share of the bonds, so a formally empty shell has one too.", "Energies are from the Fermi level, and states are counted down to −17 eV. A shell may have gaps between its marks, so its centre is a mean and needn't be a level. Weight in a distant band can pull a mark far out, and the centre too.", "Densities of states are of both spins, and are converged to about 5%, except beside narrow peaks and in dips. Those at the Fermi level are averaged over about 0.1 eV, so beside a steep edge they take in its tail.", "The rest of the states lies in shells that aren't named, such as most elements' outer s, or in no orbital, as between the atoms. Most metals' empty p shells aren't projected on, so their neighbours' counts and shares take in part of that weight.", "The d shell of Y is wide enough to take in part of the neighbours' states, so its weight in the filled states and at the Fermi level can be too high.", "These states are calculated without spin–orbit coupling, which would split Sb 5p, Se 4p and Te 5p."], "structure": {"cell": {"a": 7.273, "b": 12.573, "c": 7.322, "beta": 109.3}, "sites": [["Y", "4i", 0.23, 0, 0.7206], ["Y", "8j", 0.2464, 0.3372, 0.7234], ["Sb", "2a", 0, 0, 0], ["Te", "4g", 0, 0.3343, 0], ["Se", "2d", 0, 0.5, 0.5], ["Se", "4h", 0, 0.1707, 0.5]], "relaxed_in": "r²SCAN+rVV10", "starting_structure": "a calculated one from the Alexandria database"}, "values": {"filled_shells": {"Y 4d": {"electrons_per_atom": 2.2, "centre_eV": null, "lower_mark_eV": null, "upper_mark_eV": -0.3}, "Sb 5s": {"electrons_per_atom": 1.5, "centre_eV": -10.04, "lower_mark_eV": -10.1, "upper_mark_eV": -9.2}, "Sb 5p": {"electrons_per_atom": 3.9, "centre_eV": -3.0, "lower_mark_eV": -4.8, "upper_mark_eV": -2.3}, "Te 5s": {"electrons_per_atom": 1.6, "centre_eV": -12.7, "lower_mark_eV": -12.9, "upper_mark_eV": -12.3}, "Te 5p": {"electrons_per_atom": 4.6, "centre_eV": -4.31, "lower_mark_eV": -5.7, "upper_mark_eV": -3.1}, "Se 4p": {"electrons_per_atom": 4.6, "centre_eV": -5.32, "lower_mark_eV": -6.2, "upper_mark_eV": -4.2}}, "states_at_the_fermi_level_per_eV_per_atom": 0.39, "mean_states_per_eV_per_atom_in_ranges_from_the_fermi_level": {"−1.5 to 0 eV": 0.27, "−0.3 to 0 eV": 0.37, "0 to 0.3 eV": 0.39, "0 to 1.5 eV": 0.65}, "shares_at_the_fermi_level_percent": {"Y 4d": 84, "Te 5p": 3, "Se 4p": 3, "Sb 5p": 2, "the rest": 8}, "states_at_the_fermi_level_per_eV_per_atom_of_its_element": {"Y 4d": 0.65, "Sb 5s": 0.005, "Sb 5p": 0.1, "Te 5s": 0.005, "Te 5p": 0.077, "Se 4p": 0.045}}, "ground_state": {"method": "r²SCAN+rVV10", "program": "our DFT code", "energy_above_hull_meV_per_atom": 27, "magnetic_order": "none"}, "notes_on_the_results": {"notes": ["Part of Y 4d lies far down, among the s bands, which pull its lower mark down to −9.6 eV, and can pull its centre too, which comes out at −3.48 eV, so neither is given as a value.", "Within 1.5 eV of the Fermi level the density of states, per eV and atom and averaged over about 0.1 eV, is highest (1.05) at the upper end of that range. Within 1.5 eV of the Fermi level it is lowest (0.080) at the lower end of that range."]}, "run_times": {"this_property": ["Our DFT code, r²SCAN+rVV10 single point with density of states (12 atoms, 180 k-points, 1,210-point k-mesh for the density of states): 56 s on 16 vCPUs (AMD EPYC)."]}}